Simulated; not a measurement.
{"material": "amorphous La₅₄Y₂₄Al₂₂ oxide", "nominal_atomic_percent": {"Al": 8.8, "La": 21.6, "O": 60.0, "Y": 9.6}, "how_its_cells_were_made": "The learned potential PET-MAD-S 1.6 cooled 6 melts of about 100 atoms (starting temperature 3800 to 4400 K) at 84 to 97 K/ps, with its pressure corrected to DFT's, to 45% of their starting temperature, and then to 300 K in a few ps. VASP, in r²SCAN+rVV10 without spin, then relaxed each glass's atoms and volume at 0 K. Springs kept the hot anions from pairing. So fast a quench leaves more disorder than a real glass has, and the composition may really crystallise or unmix.", "cell": "Number 5 of 6. One cell's values scatter about the glass's.", "atoms_in_the_cell": {"Al": 9, "La": 22, "O": 60, "Y": 9}, "structure": {"method": "A learned potential's quench, last relaxed in r²SCAN+rVV10 by our DFT code.", "cubic_cell_side_angstrom": 11.477, "positions_angstrom": {"Al": [[0.8, 7.33, 2.39], [2.83, 1.67, 9.42], [2.85, 7.06, 11.44], [9.23, 0.05, 6.16], [6.09, 7.18, 4.91], [0.94, 4.27, 10.32], [9.25, 9.98, 0.92], [1.72, 5.48, 4.9], [6.84, 9.91, 1.58]], "La": [[10.56, 5.59, 6.78], [9.35, 7.79, 3.89], [4.51, 9.83, 8.71], [5.71, 1.15, 11.42], [7.77, 7.72, 7.66], [3.22, 8.03, 5.36], [2.01, 6.89, 8.47], [8.15, 10.95, 9.3], [10.47, 6.99, 10.74], [1.0, 10.16, 10.53], [10.02, 1.76, 0.29], [6.47, 7.2, 11.19], [2.75, 0.04, 5.76], [8.06, 3.75, 5.46], [3.73, 9.78, 2.02], [10.52, 4.44, 2.4], [4.57, 5.55, 2.79], [4.3, 4.35, 10.2], [0.05, 9.31, 6.76], [10.99, 1.85, 8.29], [2.08, 1.72, 1.39], [8.03, 4.15, 9.25]], "O": [[5.0, 3.41, 2.32], [1.98, 1.16, 3.67], [3.52, 2.17, 10.98], [7.11, 1.58, 1.83], [0.09, 0.79, 10.43], [8.56, 3.38, 3.21], [9.15, 4.02, 0.42], [10.03, 11.16, 1.94], [3.1, 8.24, 10.14], [8.91, 1.74, 9.7], [4.0, 2.22, 8.23], [1.66, 6.06, 3.26], [6.12, 10.62, 3.02], [5.94, 0.25, 9.21], [8.5, 6.64, 9.86], [6.65, 8.96, 9.26], [9.68, 3.58, 7.47], [4.92, 10.69, 6.43], [8.24, 8.84, 1.84], [0.22, 8.26, 9.01], [1.95, 7.93, 1.19], [5.54, 9.23, 0.65], [10.82, 6.68, 1.64], [10.17, 11.09, 7.64], [6.55, 3.35, 7.32], [6.26, 5.45, 4.8], [1.64, 10.88, 1.24], [0.28, 11.14, 5.26], [3.43, 5.22, 5.23], [4.9, 7.79, 3.75], [4.18, 1.97, 5.48], [5.33, 7.46, 6.55], [10.17, 9.39, 11.07], [9.65, 1.64, 5.5], [2.71, 11.39, 9.36], [1.61, 3.01, 9.24], [6.9, 1.31, 4.82], [1.23, 6.74, 6.09], [2.64, 9.83, 4.05], [6.68, 5.91, 1.67], [7.97, 5.62, 7.12], [11.36, 5.24, 9.24], [10.96, 2.05, 2.73], [2.03, 5.67, 10.67], [6.34, 3.34, 10.9], [9.85, 7.86, 6.41], [4.3, 6.24, 0.43], [3.47, 5.06, 8.03], [7.65, 11.31, 6.98], [7.41, 8.26, 5.09], [9.82, 5.57, 4.5], [1.39, 1.7, 6.76], [0.5, 3.5, 0.36], [0.11, 8.55, 3.47], [4.17, 0.57, 1.7], [8.93, 10.6, 4.68], [7.79, 10.86, 0.31], [2.49, 9.15, 7.23], [0.85, 4.06, 5.4], [5.95, 5.7, 9.22]], "Y": [[7.21, 3.83, 1.48], [5.24, 1.57, 3.4], [5.78, 1.34, 7.11], [0.25, 1.99, 4.82], [5.45, 5.28, 7.06], [8.7, 1.1, 3.35], [6.72, 10.38, 5.1], [2.85, 3.34, 6.69], [0.47, 10.67, 3.15]]}}, "density": {"method": "The volume that VASP's r²SCAN+rVV10 gave after the learned potential's quench.", "known_error": "It was 4% from the measured density (root mean square) in 45 oxide glasses and dense films.", "g_per_cm3": 5.56}, "thermal_conductivity": {"method": "Calculated by the harmonic theory of Allen and Feldman, in r²SCAN+rVV10 without spin, by our plane-wave PAW DFT code. That relaxed the cell's atoms again at its volume, to 0.003 eV/Å, and found its force constants by perturbation theory, at 500 eV and Γ. They were interpolated to 4×4×4 wavevectors, with the long-ranged forces of the Born charges. A mode's diffusivity sums its couplings to the others by the heat flux, and we gave that sum's delta function a Gaussian's standard deviation of 0.94 meV, which is four spacings of the lower half of the modes. The modes have Bose–Einstein statistics, and the structure is frozen at every temperature. Anharmonicity, the long free paths of sound waves, any electrons' heat and a film's interfaces are left out.", "known_error": "It usually reads low, and it failed its check on films. For about 55 bulk oxide glasses at room temperature, it gave a median 0.8 of the measured value, and 0.65 to 1.1 for eight in ten. About a quarter of those were measured as diffusivities, which we multiplied by our own heat capacities. For 19 oxide and nitride films the median was 0.8 too, but that range was 0.5 to 1.6, and it predicted the changes between one laboratory's films no better than assuming none. In–Zn and In–Ga–Zn oxides read 0.45 to 0.75, and no oxide of Hf or Zr could be checked. Other temperatures are nearly unchecked, and the cold values can be much lower still, as Si₃N₄'s was at 100 K.", "at_300_k_w_per_m_k": 0.775, "along_x_y_and_z_at_300_k_w_per_m_k": [0.799, 0.764, 0.762], "by_temperature_w_per_m_k": {"100 K": 0.429, "150 K": 0.575, "200 K": 0.671, "250 K": 0.733, "300 K": 0.775, "400 K": 0.824, "500 K": 0.85, "600 K": 0.865}}, "dielectric_response": {"method": "Perturbation theory in r²SCAN+rVV10 by our DFT code, on a shifted 2×2×2 mesh, with the ions' part from the harmonic modes at Γ. One soft mode can dominate that part in a cell.", "known_error": "These weren't themselves checked against measurements. In 356 oxide cells both constants were a median 2% above those of a method in VASP, whose static constant erred by about 25% against measured oxides. That one was 1.6 to 1.8 times too high for five of nine films with much La or Zr, and only 0.4 to 0.6 of the four highest measured constants, those of Nb₂O₅, SrTa₂O₆, LaLuO₃ and a bismuth borate.", "electronic_dielectric_constant": 3.96, "static_dielectric_constant": 21.1, "mean_born_charges_e": {"Al": 2.6, "La": 4.06, "O": -2.42, "Y": 3.63}}, "run_times": ["r²SCAN+rVV10 relaxation, perturbation theory with a field and Allen–Feldman sums in our DFT code (100 atoms): 646 s on 16 vCPUs (AMD EPYC)."]}